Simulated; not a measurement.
{"formula": "Ca3Cu2Si4", "space_group": "C2/m", "property": "optical response and colour of a metal", "method": {"name": "r²SCAN", "program": "dft", "known_error": "In our tests on 21 metals, its reflectance near 633 nm missed the measured one by 4 percentage points in the median, but by 19 to 28 in copper, TiN and AuAl₂, and in an earlier test by 38 in VN."}, "notes": ["The spectrum is that of independent particles, without local fields or spin–orbit coupling. The free electrons' damping isn't calculated, but taken as 0.1 eV. The transitions between bands are smeared by 0.1 eV, and their lifetimes, which would smooth peaks and dips, are left out.", "A reflectance is a flat surface's at normal incidence, and the colour is that of its mirror reflection in daylight. They and ε are means over polarisations. The film is free-standing and has that mean ε, and the sunlight is AM1.5G. The sphere is far smaller than the wavelength, and a value for a range is a mean over photon energy. The dip is the lowest clear local minimum from 390 to 750 nm, and its place is only rough.", "r²SCAN puts the filled d bands of Cu too high, so any transitions from them begin too low, in a true metal by some tenths of an eV.", "The lowest plasmon is taken as the first energy at which ε₁ rises through zero with an ε₂ under 2, or under 5 if that zero is sharp. The strongest peak of energy loss can lie far higher. Over 8 eV ε₁ often grazes zero, so the plasmon can be many eV wide, and another zero could have counted. Its energy hasn't been tested against measurement."], "caution": "The crystal's structure or ground state is in some doubt; see the notes after the results.", "values": {"unscreened_plasma_energy_of_free_electrons_eV": 3.62, "least_unscreened_plasma_energy_over_polarisations_eV": 2.14, "polarisation_of_plasmon_and_onset": "in the direction in which the crystal conducts best", "lowest_plasmon_eV": 13.88, "interband_onset_eV": null, "reflectance_percent": {"450 nm": 39, "550 nm": 41, "633 nm": 39, "650 nm": 39}, "permittivity_at_633_nm": {"ε1": 6.1, "ε2": 12}, "dip_in_reflectance": {"wavelength_nm": 420, "reflectance_percent": 36}, "interband_ε2": {"0.5 eV": 13, "0.75 eV": 23, "1 eV": 15, "1.25 eV": 11, "1.5 eV": 9.7, "2 eV": 12, "3 eV": 10, "5 eV": 6.9}, "colour_CIELAB": {"L*": 70, "a*": -1, "b*": 2, "C*": 2}, "sunlight_absorbed_by_an_opaque_piece_percent": 56, "daylight_through_a_10_nm_film_percent": 36, "width_of_hyperbolic_range_eV": 0.0, "absorption_of_a_small_sphere_in_water_um2_per_um3": {"400 to 700 nm": 15, "700 to 1350 nm": 8.2}, "mean_interband_ε2_from_800_to_2500_nm": 15}, "structure": {"cell": {"a": 11.198, "b": 3.959, "c": 8.268, "beta": 97.42}, "sites": [["Ca", "2a", 0, 0, 0], ["Ca", "4i", 0.3353, 0, 0.3367], ["Cu", "4i", 0.3904, 0, 0.7211], ["Si", "4i", 0.0548, 0, 0.3884], ["Si", "4i", 0.2812, 0, 0.9364]], "relaxed_in": "r²SCAN", "starting_structure": "a calculated one from the Alexandria database"}, "ground_state": {"method": "r²SCAN", "program": "dft", "energy_above_hull_meV_per_atom": 5, "magnetic_order": "none"}, "notes_on_the_results": {"notes": ["The free electrons' plasma energy is 3.62 eV (4.4 along b, 3.9 at 41° from c and 2.1 at 48° from a). The plasmon is given for light polarised in the direction in which the crystal conducts best. That polarisation's ε₁ first rises through zero at 1.56 eV, but with an ε₂ of 13 that is too damped to count as a plasmon. The lowest zero that is sharp, or has little loss, is the plasmon at 13.88 eV.", "Up to 8 eV, the mean ε₂ of the transitions between bands has local peaks of 23 at 0.8 eV, 13 at 2.1 eV and 12 at 3.3 eV. For light polarised in the direction in which the crystal conducts best, the ε₂ of the transitions between bands is already over 1 at 0.3 eV, the lowest energy that is looked at, so no onset is given. A clear window, in which it stays under 1 just above the plasmon, is looked for only where the plasmon lies under 5 eV.", "At 633 nm, by axis, ε is 2.2 + 12i along b, 7.2 + 7.0i at 48° from c and 9.0 + 17i at 40° from a. Depending on the polarisation, the reflectance runs from 28 to 47%, a contrast of 19 points.", "The absorption of a small sphere of it in water has no strong, clear peak between 0.5 and 5 eV, but rises to 70 μm² per μm³ by 5 eV. The sphere's plasmon needs ε₁ near −3.5 and a small ε₂.", "From 3.34 eV to 6.16 eV, ε₁ is negative for one polarisation and positive for another, and that is the widest of several such stretches. But to count as hyperbolic it has to be larger in size than ε₂ in both, and no such range is 0.05 eV wide. Within that stretch it comes nearest at 4.58 eV, where ε is −3.3 + 8.3i at 30° from c and 3.2 + 8.0i at 37° from a.", "The remaining notes are on the crystal's structure and ground state.", "The crystal's relaxation moved far from the starting structure."]}, "run_times": {"this_property": ["r²SCAN single point with independent-particle optics (9 atoms, 384 k-points, 111 bands, k·p interpolation between the k-points): 51 s on 16 vCPUs (AMD EPYC)."]}}